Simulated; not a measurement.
{"formula": "SnGeO4", "space_group": "Cmmm", "property": "point defect", "of": {"defect": "Sb on Ge's site"}, "method": {"name": "DD-RSH-CAM supercell at one k-point, with the atoms held where r²SCAN left them after a search in PBEsol, and corrected for its size", "program": "VASP 6.6.1, with our DFT code for the band gap and the permittivities, and pydefect 0.10.1 for the correction", "known_error": "Seventeen donors' levels were 0.19 eV from measured ones on average, but the six deeper than 0.1 eV were 0.4 off and the worst 1.7."}, "notes": ["Charges from +1 to −1 were calculated, in a supercell of 78 atoms whose images lie 9.7 Å apart. There, at one mean-value k-point, away from Γ, VASP relaxed nine defect structures with PBEsol, and then, with r²SCAN, the best at each charge that the defect held. A relaxation stops, often at its first step in the second functional, once it is predicted to gain under 4 meV more in the first or 8 meV in the second, and that gain is counted. One that runs out of steps may have up to 50 meV left. The size correction (after Kumagai and Oba) uses a static permittivity of 11.7 to 13.8 by axis.", "VASP then ran DD-RSH-CAM on three of the defect's structures and on the perfect cell, with the atoms held. Those are the states that were stable in r²SCAN or might become so, and the hybrid hasn't tested any other charge. The valence-band top is the perfect cell's highest level, moved by r²SCAN's step from its k-point to the true top, and the gap of 4.3 eV is DD-RSH-CAM's by our DFT code. These values leave out spin–orbit coupling, which hardly changes the ground state's gap. DD-RSH-CAM's share of exact exchange falls from 100% at short range to 24% at long range, which is the inverse of the crystal's electronic permittivity, and is half way between at 0.3 Å.", "Only the nearest neighbours are listed, so longer bonds may be left out.", "The remaining notes are on the crystal's structure and ground state.", "The gap of an oxide of Zn, Cd, In or tetravalent Sn in r²SCAN is often half the real one."], "caution": "Some of these results are doubtful; see the notes after them.", "structure": {"cell": {"a": 6.428, "b": 6.545, "c": 3.043}, "sites": [["Sn", "2a", 0, 0, 0], ["Ge", "2c", 0.5, 0, 0.5], ["O", "4h", 0.2084, 0, 0.5], ["O", "4i", 0, 0.3166, 0]], "relaxed_in": "r²SCAN", "starting_structure": "a calculated one from the Open Quantum Materials Database"}, "values": {"host_band_gap_eV": 4.27, "stable_charges": [1, 0], "transition_levels": [{"charges": "+1/0", "above_valence_band_eV": 4.25, "below_conduction_band_eV": 0.02, "kind": "shallow donor"}]}, "ground_state": {"method": "r²SCAN", "program": "our DFT code", "energy_above_hull_meV_per_atom": 51, "magnetic_order": "none"}, "notes_on_the_results": {"notes": ["As the Fermi level rises through the gap, the defect's charge goes from +1 to 0. (+1/0) is shallow: no deeper state of its electron was found, and a hydrogen-like model with a calculated band mass of 0.23 free-electron masses binds it by roughly 0.02 eV. No negative state was found to be stable in the gap.", "Counting from the valence-band top, the study from r²SCAN's energies, in HSE06's gap of 3.0 eV, has (+1/0) shallow, about 0.02 eV from the conduction-band bottom by a hydrogen-like model.", "At a charge of +1, it has 6 O at 1.95 to 2.00 Å, where Ge had 6 O at 1.87 to 1.94 Å.", "In DD-RSH-CAM some of the charge is in a band at a charge of 0, so that state is left out.", "At a charge of −1 the extra electrons spread widely from each of the search's usual starting structures that settled in PBEsol, whose conduction band lies too low. So four distorted starting structures were relaxed again at a k-point where that band lies 1.05 eV higher. The lowest structure that kept those electrons localised was relaxed in r²SCAN at the usual k-point, but gave no such state there. A DX centre isn't ruled out.", "These further numbers aren't settled. A state at a charge of 0 isn't counted, since some of the charge is in a band. If it is counted, then by DD-RSH-CAM's own states, at +1, 0 and −1, (+1/0) lies 0.55 eV inside the conduction band. The energy of so spread an electron depends on the cell. At its one k-point, the perfect crystal's lowest empty level lies 1.21 eV above the conduction-band bottom, and the electron gains up to 0.46 eV by exchange with itself.", "A shallow level's depth isn't the hybrid's own, since the model takes its mass and permittivity from the study in r²SCAN. In our tests on nine oxides of Zn, Cd or main-group metals, DD-RSH-CAM's gap was always wider than the measured one, by 0.7 eV on average. So this gap may be too wide, and levels may lie nearer one edge or both than is given."]}, "run_times": {"this_property": ["Our DFT code, r²SCAN DFPT permittivity and Born charges with their ground state (6 atoms, 216 k-points, further k-points of its own for the field's response): 43 s on 4 vCPUs (Intel Xeon 6975P-C).", "Our DFT code, RPA@r²SCAN dielectric matrix at one q-point with its ground state (6 atoms, 8 k-points, 575 empty bands, 150 eV screening cutoff): 9 s on 4 vCPUs (Intel Xeon).", "Our DFT code, DD-RSH-CAM single point (6 atoms, 128 k-points): 10 s on 16 vCPUs (AMD EPYC).", "Our DFT code, r²SCAN single point (6 atoms, 128 k-points): 4 s on 4 vCPUs (Intel Xeon 6975P-C).", "Our DFT code, HSE06 single point (6 atoms, 128 k-points): 8 s on 16 vCPUs (Intel Xeon).", "Our DFT code, r²SCAN single point with band energies (6 atoms, 432 k-points, bands at 4 k-points): 6 s on 4 vCPUs (Intel Xeon 6975P-C).", "Our DFT code, r²SCAN DFPT Γ-point phonons, permittivity and Born charges with their ground state (6 atoms, 216 k-points, further k-points of its own for the field's response): 48 s on 4 vCPUs (Intel Xeon 6975P-C).", "pydefect, finite-size charge corrections, 14 runs: 1 to 3 s each on 4 vCPUs (AMD EPYC), summing to 28 s.", "Its runs, timed or not, include those on the perfect crystal, and the semilocal search for the defect's structures."]}}